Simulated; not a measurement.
{"formula": "Cs2OsO2Cl4", "space_group": "I4/mmm", "property": "Mössbauer parameters", "of": {"nucleus": "189Os"}, "method": {"name": "r²SCAN+rVV10", "program": "dft", "known_error": "These runs use's own PAW data, which differ from the ground state's."}, "notes": ["The parameters are for atoms at rest. Velocities are for the γ ray of 36.2 keV. The coupling is eQVzz, for the ground level's tabulated quadrupole moment Q of +860 mb (Stone, IAEA, INDC(NDS)-0833, 2021).", "The isomer shift is against a source of ¹⁸⁹Ir, from the density at the nucleus by a straight line that is fitted to the measured shifts of 5 sites. So few sites, none of them in an alloy, make the known error itself unsure, and three of them are complex ions, which we calculated in salts of our own choice. We haven't compared this nucleus's calculated couplings with measured ones.", "Spin–orbit coupling is left out, which can move the gradients at and beside Os. In our tests it moved some heavy elements' by next to nothing, and Bi's in Bi₂Se₃ by over half.", "The remaining notes are on the crystal's structure and ground state.", "The gap in r²SCAN+rVV10 is typically 20 to 30% too narrow, by our tests."], "structure": {"cell": {"a": 7.041, "c": 9.951}, "sites": [["Cs", "4d", 0, 0.5, 0.25], ["Os", "2a", 0, 0, 0], ["O", "4e", 0, 0, 0.1745], ["Cl", "8h", 0.241, 0.241, 0]], "relaxed_in": "r²SCAN+rVV10", "starting_structure": "a calculated one, made by putting other elements into a structure from the Materials Project or the Crystallography Open Database and relaxing it with the learned potential PET-OMat"}, "values": {"sites": {"Os": {"isomer_shift_mm_per_s": -0.49, "quadrupole_coupling_mm_per_s": -46.28, "Vzz_1e21_V_per_m2": -65.0, "asymmetry": 0, "Vzz_axis": "along c (towards a neighbouring O)"}}}, "ground_state": {"method": "r²SCAN+rVV10", "program": "dft", "energy_above_hull_meV_per_atom": 3, "magnetic_order": "none"}, "notes_on_the_results": {"notes": ["By Löwdin's projections in the DFT code, Os's d orbitals hold 5.95 electrons, and dxy + dx²−y² − (dxz + dyz)/2 − dz² is +0.99, with z along the axis of Vzz. These counts move charge from anions to cations, so they compare only between sites with like neighbours, and to about 0.03 electron. A positive imbalance makes Vzz more positive, but uneven p orbitals, which aren't counted, often outweigh it."]}, "run_times": {"this_property": ["r²SCAN+rVV10 single point with electric field gradients (9 atoms, 192 k-points): 27 s on 4 vCPUs (Intel Xeon).", "r²SCAN+rVV10 single point (9 atoms, 192 k-points): 70 s on 4 vCPUs (Intel Xeon).", "Together these used 6.5 vCPU-minutes."]}}